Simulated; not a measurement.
{"material": "amorphous Ge₁₃Sb₈Te₇₉", "nominal_atomic_percent": {"Ge": 13.0, "Sb": 8.0, "Te": 79.0}, "how_its_cells_were_made": "A learned potential (a NEP) cooled 6 melts of about 100 atoms (starting temperature 1200 K) at 0.7 K/ps, under 0.3 GPa, and another, PET-MAD, annealed them. VASP, in r²SCAN+rVV10 without spin, then relaxed each glass's atoms and volume at 0 K. The melts were cooled under a load, which was chosen to bring six trial glasses near their measured densities. So fast a quench leaves more disorder than a real glass has, and the composition may really crystallise or unmix.", "cell": "Number 1 of 6. One cell's values scatter about the glass's.", "atoms_in_the_cell": {"Ge": 13, "Sb": 8, "Te": 79}, "structure": {"method": "A learned potential's quench, last relaxed in r²SCAN+rVV10 by our DFT code.", "cubic_cell_side_angstrom": 15.264, "positions_angstrom": {"Ge": [[3.45, 15.0, 15.0], [1.56, 3.43, 5.26], [10.02, 2.96, 5.87], [13.95, 4.37, 7.38], [7.99, 4.55, 3.28], [10.3, 4.79, 9.13], [13.93, 0.64, 4.82], [6.54, 4.56, 13.27], [11.05, 1.49, 2.34], [10.78, 14.03, 5.7], [13.33, 9.69, 3.31], [10.36, 10.75, 14.01], [14.24, 6.74, 0.97]], "Sb": [[14.06, 12.14, 7.02], [0.86, 8.39, 5.58], [5.84, 12.94, 6.04], [3.21, 0.01, 3.67], [11.68, 8.9, 11.03], [9.32, 7.38, 12.4], [4.86, 11.42, 2.43], [9.12, 11.37, 7.82]], "Te": [[6.03, 10.98, 10.12], [5.24, 2.26, 12.75], [12.75, 9.83, 5.93], [3.18, 12.24, 4.71], [8.2, 2.95, 0.32], [9.5, 10.7, 11.55], [14.96, 5.99, 10.98], [9.22, 2.4, 8.99], [5.11, 13.36, 9.05], [2.75, 11.2, 0.11], [14.56, 14.67, 10.14], [2.5, 6.24, 11.15], [4.81, 8.54, 2.94], [3.97, 14.15, 12.58], [6.8, 2.32, 2.64], [0.92, 0.98, 6.11], [2.04, 13.72, 9.29], [10.63, 8.37, 8.46], [5.47, 5.54, 0.29], [14.92, 2.19, 10.1], [5.2, 9.0, 8.4], [3.41, 7.26, 5.01], [6.56, 8.17, 12.49], [0.93, 9.66, 9.75], [9.25, 4.57, 12.75], [13.59, 10.92, 9.83], [13.67, 1.48, 2.35], [0.3, 3.35, 14.3], [11.56, 12.96, 8.36], [11.69, 11.26, 2.08], [0.18, 14.4, 12.98], [2.18, 11.81, 11.29], [12.46, 7.27, 2.82], [9.56, 14.98, 3.48], [3.09, 8.73, 12.3], [14.47, 6.87, 8.41], [8.38, 14.09, 7.24], [12.62, 13.89, 0.44], [5.77, 5.91, 11.12], [10.13, 14.21, 11.2], [10.0, 11.04, 5.05], [3.37, 3.06, 3.45], [7.43, 5.42, 5.69], [14.66, 4.81, 4.77], [10.65, 3.96, 3.26], [7.89, 0.21, 12.39], [10.4, 8.34, 14.91], [12.58, 12.09, 13.56], [10.08, 0.99, 15.19], [8.7, 7.86, 5.3], [13.27, 0.72, 13.77], [14.69, 8.43, 14.24], [6.62, 13.22, 13.45], [1.75, 10.65, 7.15], [1.9, 5.6, 14.55], [2.33, 4.93, 7.3], [4.77, 3.81, 7.88], [8.75, 12.22, 0.16], [11.18, 1.46, 10.84], [11.87, 4.98, 11.17], [3.77, 8.57, 0.01], [6.67, 9.8, 6.19], [13.64, 13.37, 4.39], [3.43, 2.35, 14.86], [2.23, 2.37, 11.05], [5.27, 0.41, 5.54], [0.65, 9.9, 3.18], [7.55, 12.17, 3.7], [1.24, 5.93, 1.96], [7.74, 6.5, 1.5], [11.38, 5.17, 6.73], [6.59, 10.3, 0.05], [15.13, 10.96, 15.17], [3.65, 1.47, 8.83], [13.17, 4.85, 14.71], [5.23, 14.53, 1.6], [12.01, 1.17, 6.54], [8.49, 6.73, 9.27], [1.16, 14.25, 0.61]]}}, "density": {"method": "The volume that VASP's r²SCAN+rVV10 gave after the learned potential's quench.", "known_error": "It was about 4% under the measured density in 32 chalcogenide glasses and films.", "g_per_cm3": 5.6}, "thermal_conductivity": {"method": "Calculated by the harmonic theory of Allen and Feldman, in r²SCAN+rVV10 without spin, by our plane-wave PAW DFT code. That relaxed the cell's atoms again at its volume, to 0.003 eV/Å, and found its force constants by perturbation theory, at 300 eV and Γ. They were interpolated to 4×4×4 wavevectors. The long-ranged forces of the Born charges are left out in this cell, where the filled and empty levels at that k-point, which may be a defect's, lie within 0.5 eV, and the levels there are smeared by 0.05 eV. A mode's diffusivity sums its couplings to the others by the heat flux, and we gave that sum's delta function a Gaussian's standard deviation of 0.26 meV, which is four spacings of the lower half of the modes. The modes have Bose–Einstein statistics, and the structure is frozen at every temperature. Anharmonicity, the long free paths of sound waves, any electrons' heat and a film's interfaces are left out.", "known_error": "It usually reads low, and it failed its check on changes. For about 35 chalcogenide glasses and films at room temperature, it gave a median of about 0.75 of the measured value, and 0.6 to 1.15 for eight in ten. Most bulk selenides read about 0.7, as did Ge₂Sb₂Te₅, the best-measured film, while one laboratory's films and two Te-rich glasses mostly read high. It followed the changes among bulk Ge–Ga–Se glasses, but among like tellurides it did worse than assuming none. Other temperatures are unchecked, and many such glasses soften or crystallise below 600 K.", "at_300_k_w_per_m_k": 0.133, "along_x_y_and_z_at_300_k_w_per_m_k": [0.146, 0.13, 0.124], "by_temperature_w_per_m_k": {"100 K": 0.126, "150 K": 0.131, "200 K": 0.132, "250 K": 0.133, "300 K": 0.133, "400 K": 0.134, "500 K": 0.134, "600 K": 0.134}}, "run_times": ["r²SCAN+rVV10 relaxation, perturbation theory and Allen–Feldman sums in our DFT code (100 atoms): 3,325 s on 16 vCPUs (AMD EPYC)."]}